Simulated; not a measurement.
{"formula": "NbV4Sn", "space_group": "F-43m", "property": "electric field gradients and quadrupole couplings", "method": {"name": "r²SCAN", "program": "dft", "known_error": "In our tests on 74 crystals, none a known magnet or with a U, 83 quadrupole couplings lay typically 10% from the measured ones, but small ones can be far off, and in four salts with nearly degenerate d orbitals Fe's Mössbauer splittings were mostly 1.6 to 3 times too large."}, "notes": ["The gradients are for atoms at rest. Vzz is the tensor's principal value of largest size. A coupling is the size of eQVzz/h, for the isotope's tabulated quadrupole moment Q (Stone, IAEA, INDC(NDS)-0833, 2021).", "Spin–orbit coupling is left out, which can move the gradients at and beside Sn. In our tests it moved some heavy elements' by next to nothing, and Bi's in Bi₂Se₃ by over half.", "The gradients are those of the magnetic state, whose order, uneven filling of the orbitals or slight distortion can give a site a gradient or an asymmetry that the structure's symmetry forbids. Where it makes a site's atoms differ, the largest is given. An NQR line leaves out the hyperfine field of that order, which would split it."], "caution": "The crystal's structure or ground state is in some doubt; see the notes after the results.", "values": {"sites": {"Nb": {"Vzz_1e21_V_per_m2": 0.0}, "V": {"Vzz_1e21_V_per_m2": -3.15, "asymmetry": 0.0, "Vzz_axis": "along ⟨111⟩", "isotope": "51V", "quadrupole_coupling_size_MHz": 3.96, "highest_NQR_line_MHz": 0.848}, "Sn": {"Vzz_1e21_V_per_m2": 0.0}}}, "structure": {"cell": {"a": 7.156}, "sites": [["Nb", "4a", 0, 0, 0], ["V", "16e", 0.6274, 0.6274, 0.6274], ["Sn", "4c", 0.25, 0.25, 0.25]], "relaxed_in": "r²SCAN", "starting_structure": "a calculated one from the Alexandria database"}, "ground_state": {"method": "r²SCAN", "program": "dft", "energy_above_hull_meV_per_atom": 103, "magnetic_order": "ferromagnetic", "kind_of_order_is_decided_in_this_method": false}, "notes_on_the_results": {"notes": ["Among the atoms of V, Vzz lies along 4 different directions.", "By Löwdin's projections, V's d orbitals hold 4.05 electrons, and dxy + dx²−y² − (dxz + dyz)/2 − dz² is −0.25, with z along the axis of Vzz. These counts move charge from anions to cations, so they compare only between sites with like neighbours, and to about 0.03 electron. A positive imbalance makes Vzz more positive, but uneven p orbitals, which aren't counted, often outweigh it.", "The remaining notes are on the crystal's structure and ground state.", "The magnetic order is undecided, since the lowest states are too close to rank with confidence. DFT often gives a metal weak moments that the real one lacks, so this one's may not be real."]}, "run_times": {"this_property": ["r²SCAN single point with electric field gradients (6 atoms, 16×16×16 k-mesh, spin-polarised): 27 s on 16 vCPUs (AMD EPYC).", "r²SCAN single point with electric field gradients (6 atoms, 13×13×13 k-mesh, spin-polarised): 54 s on 4 vCPUs (AMD EPYC).", "r²SCAN single point (6 atoms, 1,024 k-points, spin-polarised): 35 s on 4 vCPUs (AMD EPYC).", "Together these used 13 vCPU-minutes."]}}